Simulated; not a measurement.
{"material": "amorphous SiO₂/largely crystalline HfO₂ with an oxide layer of 50% Mg and 50% Th", "family": "dipole layers between amorphous silica and largely crystalline hafnia", "design": {"dopant": "Th", "codopant": "Mg", "share": 50}, "added_cations_1e14_per_cm2": {"Mg": 3.63, "Th": 3.63}, "method": "Learned potentials made this structure. NEP89 quenched the two films, and PET-MAD relaxed them, and then, with every mass set to 25 u, melted the middle of the stack at 5000 K, held it at 3200 K for 4.5 ps, cooled it to 1400 K in 9 ps and then to 100 K, and relaxed it. r²SCAN at 500 eV (PAW, Γ point, dipole correction) then relaxed it for up to 12 steps, towards 0.12 eV/Å. Atoms tagged 0 stayed where the potentials put them, and those tagged 2 moved as one body. The undoped stacks' and crystalline oxides' values were calculated beforehand in the DFT code, with the same PAW files. A threshold shift is the vacuum step of a blank, which is the same stack with a layer of HfO₂, less this stack's.", "check_against_measurements": "This method missed its check: for six elements, differences between mean shifts were 0.32 V off, where 0.25 was allowed and predicting no change gives 0.44. That supports a large change's direction, and not its size. The other quantities are unchecked. No measured shift was compared for Th.", "limits": "There is no silicon channel, gate metal or fixed charge, and the layer was put at the interface by hand. The potentials have no explicit long-range electrostatics. PET-MAD's energies favour large dipoles more than r²SCAN's do, so it probably exaggerates differences between layers. The slab's free faces can set its gap. The melt's height is fixed by an assumed volume for each oxide, which the added thickness mostly repeats.", "note": "This is one small glass. Its step scatters from glass to glass by 0.6 to 1.2 V, depending on the layer, so only the mean of many is a prediction. A state's shares are as the DFT code divides it among the atoms, and another division would give other shares.", "zero_of_the_shifts": "The blank only adds HfO₂ to HfO₂, which should shift nothing, yet its vacuum step lies 0.26 ± 0.05 V from that of the stack with no layer, for an unknown cause. So the zero of these shifts is unsure by about that much, and those from the blank were mostly more negative than the measured ones.", "threshold_shift_of_all_cells_V": {"mean": -0.279, "standard_error": 0.066, "cells": 128, "mean_from_the_stack_with_no_layer": -0.014}, "r2SCAN": {"vacuum_step_hafnia_less_silica_eV": 0.223, "slab_gap_eV": 4.089, "highest_filled_state_shares": {"O": 0.95, "Si": 0.0, "Hf": 0.04, "Mg": 0.0, "Th": 0.01}, "lowest_empty_state_shares": {"O": 0.7, "Si": 0.26, "Hf": 0.0, "Mg": 0.03, "Th": 0.01}, "threshold_shift_V": -2.052, "largest_force_left_eV_per_angstrom": 0.059, "dopants": {"Mg": {"effective_coordination_number": 4.02, "oxygen_bond_angstrom": 1.998, "share_of_its_oxygens_on_Si": 0.5, "share_of_its_oxygens_on_Hf": 0.58}, "Th": {"effective_coordination_number": 5.34, "oxygen_bond_angstrom": 2.328, "share_of_its_oxygens_on_Si": 0.45, "share_of_its_oxygens_on_Hf": 0.68}}, "Si_O_Si_bridges": 39, "oxygens_on_one_Si": 17, "O_O_bonds": 0}, "structure_from_the_learned_potentials": {"cell_angstrom": [10.5, 10.5, 29.0], "elements": "O O Si O O Si O O O O Si Si O Si O O Si Si Si O Si O O O Si Si O O O O Si Si O O O O Si O O O O O Si O Si Si O Si O O O O Si O O O O O O O O Si O Si Si Si O O Si O O O O O Hf O O O O O O Hf Hf Hf Hf O Hf Hf O O O O O O O Hf O Hf O O O O O O Hf O Hf Hf O O Hf O Hf O O O O O Hf Hf Hf O O Hf O O O Hf O O O Hf Hf O O Hf O O O O Hf Hf O O O O O O Mg Mg O O O Th O Th O O Th Th O O Mg Mg", "tags": "10011100110111100111001010010100011010000001010000110001011001111111010121122121211112211111222221211221122211222122111111112222111221221211222211111111111111111111", "positions_angstrom": [[0.14, 2.448, 16.407], [4.109, 6.675, 7.436], [1.584, 4.051, 7.96], [8.92, 1.325, 10.481], [6.554, 5.727, 11.321], [1.838, 2.857, 10.708], [2.352, 7.379, 5.683], [8.678, 5.124, 7.577], [2.728, 9.726, 9.908], [8.843, 3.723, 9.667], [1.629, 8.667, 6.404], [1.087, 2.235, 15.099], [0.215, 8.673, 10.396], [1.656, 8.528, 9.641], [5.235, 2.707, 12.888], [1.655, 8.47, 8.03], [7.398, 9.168, 8.493], [4.489, 8.313, 13.428], [7.996, 0.206, 11.156], [5.483, 8.496, 12.23], [3.836, 0.393, 6.261], [2.869, 3.189, 7.492], [6.756, 1.039, 11.791], [0.127, 3.354, 7.795], [2.526, 5.66, 10.685], [7.943, 5.652, 6.213], [7.91, 9.407, 5.393], [8.893, 9.767, 12.098], [6.96, 10.434, 7.572], [2.262, 7.068, 10.013], [5.672, 6.67, 7.856], [6.789, 10.482, 5.952], [5.194, 10.15, 5.711], [2.158, 1.725, 9.597], [5.134, 8.532, 14.986], [5.534, 3.272, 6.618], [9.779, 8.384, 11.768], [0.074, 8.82, 5.916], [6.182, 8.06, 8.552], [6.534, 6.389, 6.525], [7.602, 4.289, 5.34], [2.514, 9.981, 6.009], [3.943, 3.288, 6.262], [4.1, 5.302, 10.702], [9.007, 8.393, 6.118], [5.436, 2.025, 11.426], [3.984, 0.674, 7.867], [2.973, 6.073, 6.43], [8.116, 2.613, 7.243], [3.692, 1.853, 5.508], [2.931, 3.0, 11.813], [1.858, 4.342, 9.654], [9.042, 3.619, 8.091], [3.614, 4.779, 5.608], [7.008, 1.477, 5.307], [1.945, 5.445, 12.129], [8.846, 6.849, 5.566], [0.254, 8.184, 12.995], [8.464, 3.46, 12.226], [8.65, 8.45, 7.717], [5.913, 5.393, 8.824], [3.384, 0.638, 9.428], [0.333, 2.861, 11.206], [9.237, 2.85, 10.977], [2.853, 0.487, 16.809], [5.641, 4.881, 10.34], [0.185, 1.174, 14.263], [5.804, 3.267, 10.4], [7.038, 2.917, 6.077], [7.502, 9.562, 10.047], [1.665, 5.462, 7.181], [4.528, 1.022, 10.51], [0.519, 5.96, 23.686], [6.6, 4.049, 17.651], [2.875, 4.031, 19.588], [8.159, 7.701, 21.678], [5.439, 0.706, 21.873], [2.866, 9.454, 16.342], [8.204, 2.45, 23.632], [4.178, 9.534, 20.03], [0.514, 2.46, 23.692], [3.522, 7.403, 15.842], [3.057, 7.933, 19.504], [7.706, 4.637, 15.956], [5.233, 5.655, 17.89], [0.512, 9.463, 23.693], [6.911, 4.201, 23.259], [8.1, 7.521, 19.599], [9.349, 9.414, 20.009], [1.638, 2.367, 19.812], [6.95, 4.781, 14.141], [1.568, 7.21, 15.553], [8.159, 4.199, 21.674], [8.203, 9.446, 23.638], [5.438, 4.206, 21.869], [1.661, 7.711, 23.264], [0.189, 0.708, 21.876], [2.931, 0.709, 19.624], [2.909, 7.717, 21.677], [4.149, 2.369, 20.08], [7.214, 0.647, 17.392], [8.159, 0.698, 21.68], [5.438, 7.709, 21.871], [9.395, 2.676, 20.041], [8.876, 0.944, 16.135], [0.186, 7.711, 21.877], [4.323, 2.456, 22.159], [6.91, 7.701, 23.262], [6.95, 9.171, 19.033], [4.105, 0.939, 17.738], [1.659, 0.711, 23.267], [8.208, 5.945, 23.633], [9.574, 2.455, 22.161], [6.907, 2.294, 19.581], [5.762, 2.454, 23.686], [2.955, 9.462, 23.637], [1.314, 4.455, 18.357], [9.282, 5.895, 20.032], [7.906, 4.15, 19.474], [0.208, 9.412, 18.392], [0.16, 2.688, 18.47], [9.544, 0.828, 18.234], [6.763, 6.51, 16.677], [7.864, 0.531, 19.39], [2.91, 4.209, 21.673], [2.96, 5.961, 23.628], [2.957, 2.464, 23.635], [9.576, 5.955, 22.16], [2.46, 1.353, 15.495], [3.126, 9.192, 13.5], [3.784, 5.979, 19.876], [9.572, 9.458, 22.164], [6.908, 0.701, 23.264], [4.343, 7.617, 17.792], [5.766, 5.954, 23.683], [4.327, 5.958, 22.155], [9.218, 7.838, 17.911], [0.188, 4.206, 21.875], [1.423, 7.622, 18.33], [4.081, 5.538, 16.082], [1.664, 4.208, 23.262], [4.322, 9.458, 22.162], [5.761, 9.454, 23.69], [2.909, 0.715, 21.68], [3.929, 6.758, 13.733], [8.686, 7.194, 11.667], [9.349, 5.597, 15.508], [4.151, 3.962, 18.137], [8.031, 5.417, 12.585], [7.124, 2.873, 13.595], [6.72, 5.992, 19.427], [8.014, 9.879, 15.276], [9.17, 4.152, 17.879], [3.464, 4.501, 13.565], [7.964, 2.578, 15.356], [6.72, 8.86, 16.639], [1.679, 9.552, 19.815], [1.64, 0.681, 17.918], [1.138, 9.474, 14.496], [0.181, 6.087, 17.107], [1.711, 3.608, 14.525], [10.437, 9.791, 16.387], [5.415, 2.424, 18.281], [6.813, 7.683, 11.218]]}, "structure_after_r2SCAN": {"cell_angstrom": [10.5, 10.5, 29.0], "elements": "O O Si O O Si O O O O Si Si O Si O O Si Si Si O Si O O O Si Si O O O O Si Si O O O O Si O O O O O Si O Si Si O Si O O O O Si O O O O O O O O Si O Si Si Si O O Si O O O O O Hf O O O O O O Hf Hf Hf Hf O Hf Hf O O O O O O O Hf O Hf O O O O O O Hf O Hf Hf O O Hf O Hf O O O O O Hf Hf Hf O O Hf O O O Hf O O O Hf Hf O O Hf O O O O Hf Hf O O O O O O Mg Mg O O O Th O Th O O Th Th O O Mg Mg", "tags": "10011100110111100111001010010100011010000001010000110001011001111111010121122121211112211111222221211221122211222122111111112222111221221211222211111111111111111111", "positions_angstrom": [[0.474, 2.171, 16.215], [4.109, 6.675, 7.436], [1.584, 4.051, 7.96], [9.076, 1.207, 10.476], [6.71, 5.593, 11.3], [1.957, 2.814, 10.697], [2.352, 7.379, 5.683], [8.678, 5.124, 7.577], [2.851, 9.642, 9.897], [8.866, 3.635, 9.665], [1.629, 8.667, 6.404], [1.449, 2.045, 14.918], [0.326, 8.606, 10.359], [1.766, 8.459, 9.634], [5.385, 2.622, 12.844], [1.655, 8.47, 8.03], [7.398, 9.168, 8.493], [4.84, 8.267, 13.296], [8.13, 0.1, 11.157], [5.861, 8.484, 12.127], [3.836, 0.393, 6.261], [2.869, 3.189, 7.492], [6.893, 0.968, 11.754], [0.127, 3.354, 7.795], [2.644, 5.608, 10.708], [7.943, 5.652, 6.213], [7.91, 9.407, 5.393], [9.012, 9.62, 12.065], [6.96, 10.434, 7.572], [2.391, 6.997, 9.972], [5.672, 6.67, 7.856], [6.789, 10.482, 5.952], [5.194, 10.15, 5.711], [2.232, 1.651, 9.605], [5.49, 8.432, 14.85], [5.534, 3.272, 6.618], [9.927, 8.259, 11.734], [0.074, 8.82, 5.916], [6.182, 8.06, 8.552], [6.534, 6.389, 6.525], [7.602, 4.289, 5.34], [2.514, 9.981, 6.009], [3.943, 3.288, 6.262], [4.216, 5.232, 10.727], [9.007, 8.393, 6.118], [5.56, 1.945, 11.379], [3.984, 0.674, 7.867], [2.973, 6.073, 6.43], [8.116, 2.613, 7.243], [3.692, 1.853, 5.508], [3.087, 2.939, 11.758], [1.947, 4.31, 9.641], [9.042, 3.619, 8.091], [3.614, 4.779, 5.608], [7.008, 1.477, 5.307], [2.102, 5.39, 12.156], [8.846, 6.849, 5.566], [0.44, 8.027, 12.912], [8.595, 3.328, 12.201], [8.65, 8.45, 7.717], [5.913, 5.393, 8.824], [3.458, 0.58, 9.441], [0.441, 2.844, 11.147], [9.353, 2.746, 10.942], [3.24, 0.304, 16.615], [5.739, 4.803, 10.329], [0.626, 1.007, 13.986], [5.897, 3.187, 10.338], [7.038, 2.917, 6.077], [7.612, 9.506, 10.025], [1.665, 5.462, 7.181], [4.652, 0.938, 10.47], [0.975, 5.726, 23.48], [6.981, 3.821, 17.51], [3.278, 3.804, 19.378], [8.615, 7.467, 21.472], [5.895, 0.472, 21.667], [3.215, 9.268, 16.16], [8.66, 2.215, 23.426], [4.602, 9.305, 19.818], [0.97, 2.226, 23.485], [3.903, 7.252, 15.698], [3.47, 7.712, 19.307], [8.082, 4.41, 15.832], [5.619, 5.433, 17.742], [0.968, 9.228, 23.487], [7.367, 3.966, 23.053], [8.548, 7.264, 19.409], [9.789, 9.16, 19.809], [2.062, 2.138, 19.624], [7.141, 4.579, 14.109], [1.971, 7.005, 15.328], [8.615, 3.964, 21.468], [8.66, 9.212, 23.432], [5.894, 3.971, 21.663], [2.117, 7.477, 23.058], [0.645, 0.474, 21.669], [3.358, 0.487, 19.425], [3.365, 7.483, 21.471], [4.583, 2.148, 19.864], [7.618, 0.366, 17.213], [8.615, 0.463, 21.473], [5.894, 7.474, 21.665], [9.839, 2.467, 19.842], [9.231, 0.721, 15.972], [0.643, 7.476, 21.671], [4.779, 2.222, 21.952], [7.366, 7.467, 23.056], [7.383, 8.9, 18.848], [4.512, 0.725, 17.525], [2.115, 0.476, 23.061], [8.664, 5.711, 23.426], [10.03, 2.221, 21.955], [7.35, 2.042, 19.379], [6.218, 2.22, 23.48], [3.411, 9.228, 23.431], [1.723, 4.204, 18.131], [9.735, 5.659, 19.827], [8.338, 3.91, 19.286], [0.624, 9.174, 18.186], [0.585, 2.44, 18.28], [9.941, 0.588, 18.073], [7.124, 6.275, 16.521], [8.284, 0.269, 19.223], [3.366, 3.974, 21.467], [3.416, 5.726, 23.422], [3.413, 2.229, 23.429], [10.032, 5.72, 21.954], [2.839, 1.186, 15.315], [3.49, 9.151, 13.294], [4.225, 5.741, 19.65], [10.028, 9.223, 21.958], [7.364, 0.466, 23.058], [4.756, 7.406, 17.614], [6.222, 5.72, 23.477], [4.783, 5.723, 21.949], [9.648, 7.592, 17.688], [0.644, 3.971, 21.669], [1.855, 7.381, 18.1], [4.41, 5.351, 15.868], [2.12, 3.974, 23.056], [4.778, 9.224, 21.956], [6.217, 9.219, 23.484], [3.366, 0.48, 21.474], [4.296, 6.706, 13.56], [8.882, 7.035, 11.576], [9.685, 5.407, 15.292], [4.532, 3.734, 17.905], [8.203, 5.274, 12.577], [7.291, 2.681, 13.543], [7.152, 5.754, 19.245], [8.426, 9.66, 15.07], [9.571, 3.938, 17.662], [3.753, 4.455, 13.546], [8.289, 2.352, 15.209], [7.159, 8.621, 16.469], [2.103, 9.327, 19.595], [2.038, 0.494, 17.73], [1.503, 9.305, 14.316], [0.604, 5.84, 16.859], [2.009, 3.49, 14.485], [10.841, 9.62, 16.2], [5.816, 2.205, 18.12], [7.054, 7.52, 11.115]]}, "run_times": ["melt and quench of 2 cells with the learned potential PET-MAD, 64 runs (164 atoms): 2,047 to 6,307 s each on 4 vCPUs (AMD EPYC, Intel Xeon).", "r²SCAN relaxation, 128 runs (164 atoms): 174 to 1,179 s each on 16 vCPUs (AMD EPYC, Intel Xeon).", "HSE06 single point, 4 runs (164 atoms): 700 to 747 s each on 16 vCPUs (AMD EPYC)."]}